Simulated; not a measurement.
{"formula": "Ba3AuSi2", "space_group": "P2_1/c", "property": "orbital make-up of the electronic states", "method": {"name": "r²SCAN, with Löwdin's projections of the states", "program": "our DFT code", "known_error": "In our tests on 61 crystals, our DFT code and VASP agreed within 0.05 eV on a centre and 1 point on a share nine times in ten, but another choice of orbitals often changes a share by 10 to 60% of itself, and typically moves a centre by 0.1 eV, or by 0.3 for an early metal's d and 0.7 for a metal's p."}, "notes": ["Our DFT code projects the states on free atoms' orbitals, made orthogonal by Löwdin's method, and our own script averages over energy, so counts and shares are approximate.", "A shell's centre is the mean energy of the middle 80% of its filled states, over all its element's atoms, and its marks are the means around their 10% and 90% points. Its count includes its share of the bonds, so a formally empty shell has one too.", "Energies are from the Fermi level, and states are counted down to −12 eV, or −17 for Ba 5p and Si 3p. A shell may have gaps between its marks, so its centre is a mean and needn't be a level. Weight in a distant band can pull a mark far out, and the centre too.", "Densities of states are of both spins, and are converged to about 5%, except beside narrow peaks and in dips. Those at the Fermi level are averaged over about 0.1 eV, so beside a steep edge they take in its tail.", "The rest of the states lies in shells that aren't named, such as most elements' outer s, or in no orbital, as between the atoms. Most metals' empty p shells aren't projected on, so their neighbours' counts and shares take in part of that weight.", "The empty d shell of Ba is projected on for the shares, and not for the counts.", "The d shell of Ba is wide enough to take in part of the neighbours' states, so its weight at the Fermi level can be too high.", "These states are calculated without spin–orbit coupling, which would split Au 5d and Ba 5p."], "caution": "The crystal's structure or ground state is in some doubt; see the notes after the results.", "structure": {"cell": {"a": 6.614, "b": 11.223, "c": 11.22, "beta": 107.28}, "sites": [["Ba", "4e", 0.1776, 0.2283, 0.347], ["Ba", "4e", 0.209, 0.6163, 0.9678], ["Ba", "4e", 0.2852, 0.5161, 0.6002], ["Au", "4e", 0.3876, 0.7104, 0.2772], ["Si", "4e", 0.1971, 0.5139, 0.2676], ["Si", "4e", 0.358, 0.1226, 0.6445]], "relaxed_in": "r²SCAN", "starting_structure": "a calculated one from the Alexandria database"}, "values": {"filled_shells": {"Ba 5p": {"electrons_per_atom": 6.0, "centre_eV": -14.19, "lower_mark_eV": -14.6, "upper_mark_eV": -13.9}, "Au 5d": {"electrons_per_atom": 9.7, "centre_eV": -4.9, "lower_mark_eV": -5.6, "upper_mark_eV": -4.6}, "Si 3p": {"electrons_per_atom": 3.8, "centre_eV": -2.02, "lower_mark_eV": -6.0, "upper_mark_eV": -0.6}}, "states_at_the_fermi_level_per_eV_per_atom": 0.49, "mean_states_per_eV_per_atom_in_ranges_from_the_fermi_level": {"−1.5 to 0 eV": 0.55, "−0.3 to 0 eV": 0.42, "0 to 0.3 eV": 0.5, "0 to 1.5 eV": 0.72}, "shares_at_the_fermi_level_percent": {"Ba 5d": 66, "Si 3p": 13, "Au 5d": 2, "the rest": 20}, "states_at_the_fermi_level_per_eV_per_atom_of_its_element": {"Ba 5d": 0.65, "Au 5d": 0.049, "Si 3p": 0.19}}, "ground_state": {"method": "r²SCAN", "program": "our DFT code", "energy_above_hull_meV_per_atom": 83, "magnetic_order": "ferromagnetic", "kind_of_order_is_decided_in_this_method": false}, "notes_on_the_results": {"notes": ["Within 1.5 eV of the Fermi level the density of states, per eV and atom and averaged over about 0.1 eV, is highest (0.90) at −0.60 eV. It stays above half of that from −1.08 to −0.38 eV. Within 1.5 eV of the Fermi level it is lowest (0.16) at −1.45 eV.", "The remaining notes are on the crystal's structure and ground state.", "The magnetic order is undecided, since the lowest states are too close to rank with confidence. DFT often gives a metal weak moments that the real one lacks, so this one's may not be real."]}, "run_times": {"this_property": ["Our DFT code, r²SCAN single point with density of states, 4 runs (24 atoms, 96 k-points, 396-point k-mesh for the density of states, spin-polarised): 20 to 31 min each on 16 vCPUs (Intel Xeon), summing to 1.7 h.", "Of these, the runs added for the analysis of the shells (methods run: r²SCAN) used 12 vCPU-hours.", "Of these, the runs added for the analysis of the Fermi level (methods run: r²SCAN) used 15 vCPU-hours.", "A calculation may also rest on runs that weren't added for it."]}}